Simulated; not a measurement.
{"formula": "YScAgIn", "space_group": "F-43m", "property": "orbital make-up of the electronic states", "method": {"name": "r²SCAN, with Löwdin's projections of the states", "program": "our DFT code", "known_error": "In our tests on 61 crystals, our DFT code and VASP agreed within 0.05 eV on a centre and 1 point on a share nine times in ten, but another choice of orbitals often changes a share by 10 to 60% of itself, and typically moves a centre by 0.1 eV, or by 0.3 for an early metal's d and 0.7 for a metal's p."}, "notes": ["Our DFT code projects the states on free atoms' orbitals, made orthogonal by Löwdin's method, and our own script averages over energy, so counts and shares are approximate.", "A shell's centre is the mean energy of the middle 80% of its filled states, over all its element's atoms, and its marks are the means around their 10% and 90% points. Its count includes its share of the bonds, so a formally empty shell has one too.", "Energies are from the Fermi level, and states are counted down to −12 eV, or −17 for Y 4d, Sc 3d, In 5s and In 5p. A shell may have gaps between its marks, so its centre is a mean and needn't be a level. Weight in a distant band can pull a mark far out, and the centre too.", "Densities of states are of both spins, and are converged to about 5%, except beside narrow peaks and in dips. Those at the Fermi level are averaged over about 0.1 eV, so beside a steep edge they take in its tail.", "The rest of the states lies in shells that aren't named, such as most elements' outer s, or in no orbital, as between the atoms. Most metals' empty p shells aren't projected on, so their neighbours' counts and shares take in part of that weight.", "The d shells of Y and Sc are wide enough to take in part of the neighbours' states, so their weight in the filled states and at the Fermi level can be too high.", "These states are calculated without spin–orbit coupling, which would split In 5p."], "structure": {"cell": {"a": 7.205}, "sites": [["Y", "4a", 0, 0, 0], ["Sc", "4b", 0.5, 0.5, 0.5], ["Ag", "4c", 0.25, 0.25, 0.25], ["In", "4d", 0.75, 0.75, 0.75]], "relaxed_in": "r²SCAN", "starting_structure": "a calculated one from the Alexandria database"}, "values": {"filled_shells": {"Y 4d": {"electrons_per_atom": 2.2, "centre_eV": -2.12, "lower_mark_eV": -5.5, "upper_mark_eV": -0.4}, "Sc 3d": {"electrons_per_atom": 1.7, "centre_eV": -1.6, "lower_mark_eV": -4.8, "upper_mark_eV": -0.2}, "Ag 4d": {"electrons_per_atom": 9.8, "centre_eV": -5.14, "lower_mark_eV": -5.3, "upper_mark_eV": -4.7}, "In 5s": {"electrons_per_atom": 1.2, "centre_eV": -5.95, "lower_mark_eV": -7.0, "upper_mark_eV": -3.3}, "In 5p": {"electrons_per_atom": 2.9, "centre_eV": -1.98, "lower_mark_eV": -4.5, "upper_mark_eV": -0.6}}, "states_at_the_fermi_level_per_eV_per_atom": 0.62, "mean_states_per_eV_per_atom_in_ranges_from_the_fermi_level": {"−1.5 to 0 eV": 0.61, "−0.3 to 0 eV": 0.38, "0 to 0.3 eV": 1.2, "0 to 1.5 eV": 1.14}, "shares_at_the_fermi_level_percent": {"Sc 3d": 48, "Y 4d": 35, "In 5p": 4, "Ag 4d": 3, "the rest": 10}, "states_at_the_fermi_level_per_eV_per_atom_of_its_element": {"Y 4d": 0.88, "Sc 3d": 1.19, "Ag 4d": 0.063, "In 5s": 0.006, "In 5p": 0.11}}, "ground_state": {"method": "r²SCAN", "program": "our DFT code", "energy_above_hull_meV_per_atom": 18, "magnetic_order": "none"}, "notes_on_the_results": {"notes": ["Within 1.5 eV of the Fermi level the density of states, per eV and atom and averaged over about 0.1 eV, is highest (1.74) at +1.35 eV. Within 1.5 eV of the Fermi level it is lowest (0.33) at −0.20 eV."]}, "run_times": {"this_property": ["Our DFT code, r²SCAN single point with density of states (4 atoms, 9×9×9 k-mesh, 16×16×16 k-mesh for the density of states): 20 s on 4 vCPUs (AMD EPYC)."]}}